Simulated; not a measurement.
{"series": "Ions by the loss of Ph from MgPhX, in the gas", "what_changes": "the ligand X", "about": "These values are gathered from the members' own records, and the series may have further members that aren't given here. A pair of members is compared in the methods that have both. The methods disagree on it if two put it in opposite orders, each by more than any stated margin, and it's otherwise too close to tell if one is within that margin. Signs are counted likewise. A percentage is null where the mean size is within the margin. Agreement between methods doesn't show that they're right.", "quantities": [{"quantity": "the threshold at 0 K of dissociative attachment, with the electron on what is lost, in eV", "methods_and_checks": ["A threshold is the least energy that an electron has to bring for the parts at rest, with no barrier or resonance calculated, and a negative one means that the step gives out energy. Single points in PySCF, in a triple-zeta basis with diffuse functions (quadruple zeta for CCSD(T)), on ωB97X-D3(BJ) structures, with a shared spin–orbit shift and, unless the value is vertical, zero-point energy. A member may never have been made. Each ion has the lowest form that any start reached. Other isomers weren't searched for, and may lie lower. Thresholds of attachment aren't checked against measurements."], "members": [{"member": "e⁻ + MgCpPh → MgCp + Ph⁻ (X = Cp)", "ωB97M-V": 2.15, "PBE0-D3(BJ)": 2.06, "r²SCAN-D4": 1.99, "B2GP-PLYP-D3(BJ)": 2.15}, {"member": "e⁻ + MgPh2 → MgPh + Ph⁻ (X = Ph)", "ωB97M-V": 2.03, "PBE0-D3(BJ)": 1.96, "r²SCAN-D4": 1.9, "B2GP-PLYP-D3(BJ)": 2.03}, {"member": "e⁻ + MgPhCl → MgCl + Ph⁻ (X = Cl)", "ωB97M-V": 2.05, "PBE0-D3(BJ)": 1.99, "r²SCAN-D4": 1.91, "B2GP-PLYP-D3(BJ)": 2.05, "CCSD(T)": 2.05}], "agreement": {"margin": 0.05, "all methods": {"on_each_member's_sign": {"agree": 3, "disagree": 0}, "on_each_pair's_order": {"agree": 2, "disagree": 0, "too_close_to_tell": 1}}, "PBE0-D3(BJ) against ωB97M-V": {"on_each_member's_sign": {"agree": 3, "disagree": 0}, "on_each_pair's_order": {"agree": 2, "disagree": 0, "too_close_to_tell": 1}, "mean_difference": -0.0733, "mean_absolute_difference_as_percent_of_the_mean_size": 3.5, "mean_absolute_difference_in_changes_between_members_as_percent_of_their_mean_size": 25.0}, "r²SCAN-D4 against ωB97M-V": {"on_each_member's_sign": {"agree": 3, "disagree": 0}, "on_each_pair's_order": {"agree": 2, "disagree": 0, "too_close_to_tell": 1}, "mean_difference": -0.143, "mean_absolute_difference_as_percent_of_the_mean_size": 6.9, "mean_absolute_difference_in_changes_between_members_as_percent_of_their_mean_size": 25.0}, "B2GP-PLYP-D3(BJ) against ωB97M-V": {"on_each_member's_sign": {"agree": 3, "disagree": 0}, "on_each_pair's_order": {"agree": 2, "disagree": 0, "too_close_to_tell": 1}, "mean_difference": 0.0, "mean_absolute_difference_as_percent_of_the_mean_size": 0.0, "mean_absolute_difference_in_changes_between_members_as_percent_of_their_mean_size": 0.0}}}, {"quantity": "the threshold at 0 K of dissociative ionisation, in eV", "methods_and_checks": ["A threshold is the least energy that an electron has to bring for the parts at rest, with no barrier or resonance calculated, and a negative one means that the step gives out energy. Single points in PySCF, in a triple-zeta basis with diffuse functions (quadruple zeta for CCSD(T)), on ωB97X-D3(BJ) structures, with a shared spin–orbit shift and, unless the value is vertical, zero-point energy. A member may never have been made. Each ion has the lowest form that any start reached. Other isomers weren't searched for, and may lie lower. The check that follows covers only the members that are marked as within it. On 16 measured thresholds of dissociative ionisation (of halomethanes, three hydrides and three carbonyls), ωB97M-V is off by a mean of 0.25 eV (2.1%), which passes the limit of 3% that was set beforehand, as do its trends."], "members": [{"member": "e⁻ + MgCpPh → MgCp⁺ + Ph + 2 e⁻ (X = Cp)", "ωB97M-V": 9.71, "PBE0-D3(BJ)": 9.61, "r²SCAN-D4": 9.47, "B2GP-PLYP-D3(BJ)": 9.78}, {"member": "e⁻ + MgPh2 → MgPh⁺ + Ph + 2 e⁻ (X = Ph)", "ωB97M-V": 9.68, "PBE0-D3(BJ)": 9.53, "r²SCAN-D4": 9.43, "B2GP-PLYP-D3(BJ)": 9.66}, {"member": "e⁻ + MgPhCl → MgCl⁺ + Ph + 2 e⁻ (X = Cl)", "ωB97M-V": 10.79, "PBE0-D3(BJ)": 10.73, "r²SCAN-D4": 10.55, "B2GP-PLYP-D3(BJ)": 10.87, "CCSD(T)": 10.87}], "agreement": {"margin": 0.05, "all methods": {"on_each_member's_sign": {"agree": 3, "disagree": 0}, "on_each_pair's_order": {"agree": 2, "disagree": 0, "too_close_to_tell": 1}}, "PBE0-D3(BJ) against ωB97M-V": {"on_each_member's_sign": {"agree": 3, "disagree": 0}, "on_each_pair's_order": {"agree": 2, "disagree": 0, "too_close_to_tell": 1}, "mean_difference": -0.103, "mean_absolute_difference_as_percent_of_the_mean_size": 1.0, "mean_absolute_difference_in_changes_between_members_as_percent_of_their_mean_size": 8.1}, "r²SCAN-D4 against ωB97M-V": {"on_each_member's_sign": {"agree": 3, "disagree": 0}, "on_each_pair's_order": {"agree": 2, "disagree": 0, "too_close_to_tell": 1}, "mean_difference": -0.243, "mean_absolute_difference_as_percent_of_the_mean_size": 2.4, "mean_absolute_difference_in_changes_between_members_as_percent_of_their_mean_size": 0.9}, "B2GP-PLYP-D3(BJ) against ωB97M-V": {"on_each_member's_sign": {"agree": 3, "disagree": 0}, "on_each_pair's_order": {"agree": 2, "disagree": 0, "too_close_to_tell": 1}, "mean_difference": 0.0433, "mean_absolute_difference_as_percent_of_the_mean_size": 0.6, "mean_absolute_difference_in_changes_between_members_as_percent_of_their_mean_size": 9.0}}}, {"quantity": "the threshold at 0 K of dissociative attachment, with the electron on what remains, in eV", "methods_and_checks": ["A threshold is the least energy that an electron has to bring for the parts at rest, with no barrier or resonance calculated, and a negative one means that the step gives out energy. Single points in PySCF, in a triple-zeta basis with diffuse functions (quadruple zeta for CCSD(T)), on ωB97X-D3(BJ) structures, with a shared spin–orbit shift and, unless the value is vertical, zero-point energy. A member may never have been made. Each ion has the lowest form that any start reached. Other isomers weren't searched for, and may lie lower. Thresholds of attachment aren't checked against measurements."], "members": [{"member": "e⁻ + MgCpPh → MgCp⁻ + Ph (X = Cp)", "ωB97M-V": 2.22, "PBE0-D3(BJ)": 2.08, "r²SCAN-D4": 2.11, "B2GP-PLYP-D3(BJ)": 2.27}, {"member": "e⁻ + MgPh2 → MgPh⁻ + Ph (X = Ph)", "ωB97M-V": 1.97, "PBE0-D3(BJ)": 1.79, "r²SCAN-D4": 1.73, "B2GP-PLYP-D3(BJ)": 2.03}, {"member": "e⁻ + MgPhCl → MgCl⁻ + Ph (X = Cl)", "ωB97M-V": 1.55, "PBE0-D3(BJ)": 1.4, "r²SCAN-D4": 1.38, "B2GP-PLYP-D3(BJ)": 1.63, "CCSD(T)": 1.58}], "agreement": {"margin": 0.05, "all methods": {"on_each_member's_sign": {"agree": 3, "disagree": 0}, "on_each_pair's_order": {"agree": 3, "disagree": 0}}, "PBE0-D3(BJ) against ωB97M-V": {"on_each_member's_sign": {"agree": 3, "disagree": 0}, "on_each_pair's_order": {"agree": 3, "disagree": 0}, "mean_difference": -0.157, "mean_absolute_difference_as_percent_of_the_mean_size": 8.2, "mean_absolute_difference_in_changes_between_members_as_percent_of_their_mean_size": 6.0}, "r²SCAN-D4 against ωB97M-V": {"on_each_member's_sign": {"agree": 3, "disagree": 0}, "on_each_pair's_order": {"agree": 3, "disagree": 0}, "mean_difference": -0.173, "mean_absolute_difference_as_percent_of_the_mean_size": 9.1, "mean_absolute_difference_in_changes_between_members_as_percent_of_their_mean_size": 19.4}, "B2GP-PLYP-D3(BJ) against ωB97M-V": {"on_each_member's_sign": {"agree": 3, "disagree": 0}, "on_each_pair's_order": {"agree": 3, "disagree": 0}, "mean_difference": 0.0633, "mean_absolute_difference_as_percent_of_the_mean_size": 3.3, "mean_absolute_difference_in_changes_between_members_as_percent_of_their_mean_size": 4.5}}}]}